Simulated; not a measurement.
{"formula": "LaY3Te6", "space_group": "P2_1/m", "property": "relaxed structure and formation energy", "method": {"name": "r²SCAN+rVV10", "program": "dft"}, "notes": ["A learned potential took the relaxation's first steps, and DFT finished it. No distortion of lower symmetry was looked for, except any that an order of spins or orbitals brings, so the crystal may be unstable against one.", "The values with spin–orbit coupling rest on a further run, with no atom moved. All the others leave it out.", "The hull is built from a list of measured and predicted phases of these elements, in the same method. Most of those were relaxed by a learned potential and then loosely by DFT, which in a few left the potential's cell as it was.", "In our tests the cohesive energies of 22 transition metals missed by 0.4 eV per atom on average, and a compound carries its elements' errors in proportion.", "A label such as Y1 counts that element's sites, in the structure's order.", "The formation energy is relative to double hcp La, hcp Y (ferromagnetic in r²SCAN+rVV10, unlike the real metal; the moments lower that metal by about 40 meV per Y atom) and trigonal Te.", "Our list of phases has no other structure of this formula, so none was compared.", "Without spin–orbit coupling, a narrow gap in r²SCAN+rVV10 of a compound of Sb, Te, Hg or Tl can be too wide as well as too narrow.", "With spin–orbit coupling a gap in r²SCAN+rVV10 is usually too narrow, so it needn't be nearer the real one than the gap without."], "caution": "Some of these results are doubtful; see the notes after them.", "structure": {"cell": {"a": 12.495, "b": 4.403, "c": 12.825, "beta": 109.35}, "sites": [["La", "2e", 0.0486, 0.25, 0.1974], ["Y", "2e", 0.1563, 0.25, 0.5839], ["Y", "2e", 0.4388, 0.25, 0.3354], ["Y", "2e", 0.6811, 0.25, 0.0004], ["Te", "2e", 0.1184, 0.25, 0.9669], ["Te", "2e", 0.39, 0.25, 0.5579], ["Te", "2e", 0.4839, 0.25, 0.1171], ["Te", "2e", 0.7375, 0.25, 0.7741], ["Te", "2e", 0.8031, 0.25, 0.2496], ["Te", "2e", 0.9151, 0.25, 0.5945]], "relaxed_in": "r²SCAN+rVV10", "before_relaxation": {"source": "a calculated one from the Alexandria database", "space_group": "P2_1/m", "cell": {"a": 12.556, "b": 4.427, "c": 12.898, "beta": 109.34}, "sites": [["La", "2e", 0.0479, 0.25, 0.1971], ["Y", "2e", 0.1554, 0.25, 0.5834], ["Y", "2e", 0.4379, 0.25, 0.3351], ["Y", "2e", 0.6816, 0.25, 0.0007], ["Te", "2e", 0.1179, 0.25, 0.967], ["Te", "2e", 0.3907, 0.25, 0.5585], ["Te", "2e", 0.4834, 0.25, 0.1166], ["Te", "2e", 0.7391, 0.25, 0.7753], ["Te", "2e", 0.8037, 0.25, 0.2498], ["Te", "2e", 0.9145, 0.25, 0.5952]]}}, "values": {"formation_energy_eV_per_atom": -1.726, "energy_above_hull_meV_per_atom": 9, "cohesive_energy_eV_per_atom": 4.95, "band_gap_eV": 0.55, "gap_is_direct": true, "least_direct_gap_eV": 0.55, "density_g_per_cm3": 5.84, "volume_Å3_per_atom": 33.29, "magnetic_order": "none", "formation_energy_with_spin_orbit_eV_per_atom": -1.718, "band_gap_with_spin_orbit_eV": 0.4, "least_direct_gap_with_spin_orbit_eV": 0.4, "dimensions_of_bonding": 3, "is_polar": false, "nearest_neighbours_Å": {"Y–Te": 2.99, "La–Te": 3.28}, "neighbours": {"La": "8 Te at 3.28 to 3.39 Å", "Y1": "6 Te at 2.99 to 3.09 Å [YTe₆ octahedron, angles 85 to 98°]", "Y2": "6 Te at 3.03 to 3.11 Å [YTe₆ octahedron, angles 84 to 96°]", "Y3": "7 Te at 3.05 to 3.28 Å", "Te1": "2 Y at 3.26 Å and 3 La (2 at 3.28 and 1 at 3.35 Å)", "Te2": "4 Y (1 at 3.05, 2 at 3.06 and 1 at 3.11 Å)", "Te3": "4 Y (1 at 3.03, 2 at 3.05 and 1 at 3.28 Å)", "Te4": "3 Y (2 at 3.10 and 1 at 3.21 Å) and 2 La at 3.39 Å", "Te5": "3 Y (2 at 2.99 and 1 at 3.05 Å) and 1 La at 3.35 Å", "Te6": "3 Y (1 at 3.06 and 2 at 3.09 Å) and 2 La at 3.37 Å"}, "lowest_mixture_of_other_formulas": [{"formula": "Y2Te3", "space_group": "Fddd", "share_of_atoms": 0.667, "formation_energy_eV_per_atom": -1.685, "structure_is_from": "the Materials Project"}, {"formula": "La3YTe6", "space_group": "Pnnm", "share_of_atoms": 0.333, "formation_energy_eV_per_atom": -1.837, "structure_is_by_analogy": true}], "energy_above_that_mixture_meV_per_atom": 9}, "notes_on_the_results": {"notes": ["With a gap as narrow as this crystal's, r²SCAN+rVV10 can put the wrong valley lowest, as it does in Ge.", "Through its 8 Te, La shares faces with 2 La and 1 Y, edges with 2 La and 6 Y, and corners with 6 Y. Through its 6 Te, Y1 shares edges with 3 La and 4 Y, and corners with 2 La and 5 Y (Y–Te–Y 120 to 131°). Through its 6 Te, Y2 shares edges with 1 La and 6 Y, and corners with 2 La and 4 Y (Y–Te–Y 120 to 145°). Through its 7 Te, Y3 shares a face with 1 La, edges with 2 La and 6 Y, and corners with 2 La and 3 Y.", "The relaxed crystal is itself among the listed phases, one built by analogy with a form of LaY₃S₆.", "No moments survive from a start with parallel spins.", "The band gap is direct, at Γ.", "Its band edges weren't searched for again with spin–orbit coupling, so its gap with that may be too wide."], "on_the_method": {"known_error": "On compounds with a large volume per atom in our tests, it missed measured formation enthalpies by 0.06 eV per atom and volumes by 1.7% on average. Its competing phases and elements may have used any of our builds. Put on one zero, their energies agreed within 0.13 meV per atom in nine of ten, but about one magnetic run in fifty ended in another state."}}, "run_times": {"relaxation_and_ground_state": ["The learned potential PET-MAD, first guess at the structure, which DFT may not use (20 atoms): 13 s on 4 vCPUs (AMD EPYC).", "r²SCAN+rVV10 single point, 3 runs (20 atoms): from 13 s (18 k-points, spin-polarised) to 19 s (96 k-points) on 16 vCPUs (AMD EPYC), summing to 45 s.", "r²SCAN+rVV10 single point (20 atoms, 18 k-points): 24 s on 4 vCPUs (AMD EPYC).", "r²SCAN+rVV10 relaxation (20 atoms, 36 k-points, 5 steps): 19 s on 16 vCPUs (AMD EPYC).", "r²SCAN+rVV10 single point with band energies, 2 runs (20 atoms, 40 k-points): 12 s (bands at 5 k-points) and 40 s (bands at 92 k-points) on 16 vCPUs (AMD EPYC).", "r²SCAN+rVV10+SOC single point with band energies (20 atoms, 18 k-points, bands at 13 k-points): 32 s on 16 vCPUs (AMD EPYC).", "Together these used 42 vCPU-minutes."]}}